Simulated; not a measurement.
{"formula": "Sc4TiTa3N8", "space_group": "R-3m", "property": "electric field gradients and quadrupole couplings", "method": {"name": "r²SCAN", "program": "dft", "known_error": "In our tests on 74 crystals, 83 quadrupole couplings of various elements lay typically 10% from the measured ones, and within 25% four times in five, though small ones can be far off."}, "notes": ["The gradients are for atoms at rest. Vzz is the tensor's principal value of largest size. A coupling is the size of eQVzz/h, for the isotope's tabulated quadrupole moment Q (Stone, IAEA, INDC(NDS)-0833, 2021). A site's number counts its element's sites in the structure's order.", "Spin–orbit coupling is left out, which can move the gradients at and beside Ta. In our tests it moved some heavy elements' by next to nothing, and Bi's in Bi₂Se₃ by over half."], "caution": "Some of these results are doubtful; see the notes after them.", "structure": {"cell": {"a": 6.208, "c": 15.395}, "sites": [["Sc", "3a", 0, 0, 0], ["Sc", "9e", 0.5, 0, 0], ["Ti", "3b", 0, 0, 0.5], ["Ta", "9d", 0.5, 0, 0.5], ["N", "6c", 0, 0, 0.248], ["N", "18h", 0.1662, 0.8338, 0.5803]], "relaxed_in": "r²SCAN", "starting_structure": "a calculated one from the Alexandria database"}, "values": {"sites": {"Sc1": {"Vzz_1e21_V_per_m2": 0.13, "asymmetry": 0.0, "Vzz_axis": "along c", "isotope": "45Sc", "quadrupole_coupling_size_MHz": 0.688, "highest_NQR_line_MHz": 0.147}, "Sc2": {"Vzz_1e21_V_per_m2": -0.21, "asymmetry": 0.12, "Vzz_axis": "at 68° to its shortest bond (to N)", "isotope": "45Sc", "quadrupole_coupling_size_MHz": 1.13, "highest_NQR_line_MHz": 0.241}, "Ti": {"Vzz_1e21_V_per_m2": -1.08, "asymmetry": 0.0, "isotope": "49Ti", "quadrupole_coupling_size_MHz": 6.47, "highest_NQR_line_MHz": 1.39}, "Ta": {"Vzz_1e21_V_per_m2": -3.69, "asymmetry": 0.9, "isotope": "181Ta", "quadrupole_coupling_size_MHz": 283, "highest_NQR_line_MHz": 55.4}, "N1": {"Vzz_1e21_V_per_m2": -0.24, "asymmetry": 0.0, "isotope": "14N", "quadrupole_coupling_size_MHz": 0.118, "highest_NQR_line_MHz": 0.089}, "N2": {"Vzz_1e21_V_per_m2": -0.22, "asymmetry": 0.86, "isotope": "14N", "quadrupole_coupling_size_MHz": 0.107, "highest_NQR_line_MHz": 0.104}}}, "ground_state": {"method": "r²SCAN", "program": "dft", "energy_above_hull_meV_per_atom": 102, "magnetic_order": "none"}, "notes_on_the_results": {"notes": ["At Sc1, a coarser mesh of k-points changes the gradient by 7%.", "At Sc2, a coarser mesh of k-points changes the gradient by 7%.", "At Ti, Ta, N1 and N2, a coarser mesh of k-points may change the gradient by up to a quarter, or by 0.04 × 10²¹ V/m² where it is small.", "Where the asymmetry is near 1, Vzz's sign and axis say little."]}, "run_times": {"this_property": ["r²SCAN single point with electric field gradients (16 atoms, 10×10×10 k-mesh): 10 s on 16 vCPUs (AMD EPYC).", "r²SCAN single point with electric field gradients (16 atoms, 8×8×8 k-mesh): 20 s on 4 vCPUs (AMD EPYC).", "Together these used 4.0 vCPU-minutes."]}}